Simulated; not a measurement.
{"formula": "Fe3Ga2", "space_group": "R-3m", "property": "optical response and colour of a metal", "method": {"name": "r²SCAN", "program": "dft", "known_error": "In our tests on 21 metals, its reflectance near 633 nm missed the measured one by 4 percentage points in the median, but by 19 to 28 in copper, TiN and AuAl₂, and in an earlier test by 38 in VN."}, "notes": ["The spectrum is that of independent particles, without local fields or spin–orbit coupling. The free electrons' damping isn't calculated, but taken as 0.1 eV. The transitions between bands are smeared by 0.1 eV, and their lifetimes, which would smooth peaks and dips, are left out.", "A reflectance is a flat surface's at normal incidence, and the colour is that of its mirror reflection in daylight. They and ε are means over polarisations. The film is free-standing and has that mean ε, and the sunlight is AM1.5G. The sphere is far smaller than the wavelength, and a value for a range is a mean over photon energy.", "These are the figures of the magnetic order that is given, and can change much with that order. The plasma energy and colour can be far off if the moments are false.", "The lowest plasmon is taken as the first energy at which ε₁ rises through zero with an ε₂ under 2, or under 5 if that zero is sharp. The strongest peak of energy loss can lie far higher. Over 8 eV ε₁ often grazes zero, so the plasmon can be many eV wide, and another zero could have counted. Its energy hasn't been tested against measurement.", "The remaining notes are on the crystal's structure and ground state.", "r²SCAN puts the magnetic metals Cr, Fe and Co too low in energy beside many of their compounds, so one that has been made can seem unstable, most of all where that element is among its competing phases.", "r²SCAN can give a metal moments that are too large, or that the real one lacks, and can choose the wrong order."], "structure": {"cell": {"a": 5.002, "c": 18.969}, "sites": [["Fe", "18h", 0.1651, 0.8349, 0.4435], ["Ga", "6c", 0, 0, 0.1039], ["Ga", "6c", 0, 0, 0.3317]], "relaxed_in": "r²SCAN", "starting_structure": "a calculated one, made by putting other elements into a structure from the Materials Project or the Crystallography Open Database and relaxing it with the learned potential PET-OMat"}, "values": {"unscreened_plasma_energy_of_free_electrons_eV": 3.89, "least_unscreened_plasma_energy_over_polarisations_eV": 3.58, "polarisation_of_plasmon_and_onset": "along c", "lowest_plasmon_eV": 16.15, "interband_onset_eV": null, "reflectance_percent": {"450 nm": 54, "550 nm": 59, "633 nm": 60, "650 nm": 60}, "permittivity_at_633_nm": {"ε1": -4.0, "ε2": 24}, "interband_ε2": {"0.5 eV": 64, "0.75 eV": 39, "1 eV": 29, "1.25 eV": 27, "1.5 eV": 30, "2 eV": 23, "3 eV": 11, "5 eV": 7.9}, "plasmonic_quality_−ε1/ε2_at_633_nm": 0.17, "colour_CIELAB": {"L*": 81, "a*": -2, "b*": 4, "C*": 5}, "sunlight_absorbed_by_an_opaque_piece_percent": 40, "daylight_through_a_10_nm_film_percent": 21, "width_of_hyperbolic_range_eV": 0.0, "absorption_of_a_small_sphere_in_water_um2_per_um3": {"400 to 700 nm": 17, "700 to 1350 nm": 4.6}, "mean_interband_ε2_from_800_to_2500_nm": 35}, "ground_state": {"method": "r²SCAN", "program": "dft", "energy_above_hull_meV_per_atom": 64, "magnetic_order": "ferromagnetic"}, "notes_on_the_results": {"notes": ["The free electrons' plasma energy is 3.89 eV (3.6 across c and 4.5 along c). The plasmon is given for light polarised along c, where the crystal conducts best. That polarisation's ε₁ first rises through zero at 4.37 eV, but with an ε₂ of 6.3 that is too damped to count as a plasmon. The lowest zero that is sharp, or has little loss, is the plasmon at 16.15 eV.", "For light polarised along c, the ε₂ of the transitions between bands is already over 1 at 0.3 eV, the lowest energy that is looked at, so no onset is given. A clear window, in which it stays under 1 just above the plasmon, is looked for only where the plasmon lies under 5 eV.", "The absorption of a small sphere of it in water has no strong, clear peak between 0.5 and 5 eV, but rises to 56 μm² per μm³ by 5 eV. The sphere's plasmon needs ε₁ near −3.5 and a small ε₂.", "From 5.55 eV to 6.54 eV, ε₁ is negative for one polarisation and positive for another, and that is the widest of several such stretches. But to count as hyperbolic it has to be larger in size than ε₂ in both, and no such range is 0.05 eV wide. Within that stretch it comes nearest at 6.32 eV, where ε is −1.9 + 8.6i across c and 1.4 + 7.2i along c.", "The remaining notes are on the crystal's structure and ground state.", "Another structure of this formula, one from Alexandria in space group R-3m too but with its atoms arranged differently, lies 15 meV per atom below the crystal."]}, "run_times": {"this_property": ["r²SCAN single point with independent-particle optics (10 atoms, 800 k-points, 73 empty bands, spin-polarised): 28 min on 16 vCPUs (AMD EPYC)."]}}